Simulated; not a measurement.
{"formula": "TiO2", "space_group": "P4_2/mnm", "property": "a dopant's or impurity's charge states, levels and formation energy", "of": {"defect": "V on Ti's site"}, "series": ["Guests on Ti's site in TiO2 (P4_2/mnm)", "V on Ti's site in different crystals"], "results": {"r²SCAN": {"method": {"name": "r²SCAN supercell at one k-point, searched from several starting structures in PBEsol, with more supplied afterwards, corrected for its size, and set against HSE06's band edges, with the energies of the states that are stable or nearly so from a larger supercell of 192 atoms", "program": "VASP 6.6.1 for the supercells and the alignment of the band edges, and our DFT code for the host's permittivities, gap in HSE06 and competing phases, with our own scripts for the search, the relaxations and the size correction", "known_error": "As it's run here, against 45 measured levels of 3d metals on a site (19 in Si or Ge), this method was 0.21 eV off on average, or 17% of the gap (101% at worst), and mostly too high, where guessing mid-gap is 24% off. Any that it didn't find in the gap (8) count as at its edge. That missed our pass mark, since it often mistook the change from one guest to another. As it's run here, 30 levels of 3d metals were 0.19 eV from measured ones on average, or 22% of their mean depth, and mostly too high. Any that it didn't find in the gap (1) count as at its edge. The tests of the method as it's run here weren't blind: the calculation, and our rules for which values count, were refined after results on those cases had been seen, though nothing was fitted to them. With earlier builds and no larger supercell, a blind test passed our mark on 28 levels of Ti to Cu, nearly all in tetrahedral semiconductors, whose depths were 0.18 eV from measured ones on average (21% of the mean depth), though both in gaps of over 3.5 eV were 0.8 eV too high. Formation energies were checked only for 8 interstitial 3d metals in Si, and were 0.43 eV (16%) from measured ones on average, and mostly too low.", "formation_energies": "They are VASP's, all lowered by 0.13 eV, which is our DFT code's difference from it on single points at a charge of +1, each with its own elements. That is because VASP's PAW files here are lighter. At a charge of +3 the shifted energy still lies about 0.21 eV above our DFT code's."}, "values": {"host_band_gap_in_HSE06_eV": 3.38, "stable_charges": [3, 1, 0, -1, -2], "further_charges_may_be_stable": true, "transition_levels": [{"charges": "+3/+1", "above_valence_band_eV": 0.21, "below_conduction_band_eV": 3.16}, {"charges": "+1/0", "above_valence_band_eV": 1.92, "below_conduction_band_eV": 1.46}, {"charges": "0/-1", "above_valence_band_eV": 2.32, "below_conduction_band_eV": 1.06}, {"charges": "-1/-2", "above_valence_band_eV": 2.87, "below_conduction_band_eV": 0.51}], "formation_energy_with_fermi_level_at_valence_band_top_eV": {"+3": -2.28, "+1": -1.85, "0": 0.06, "-1": 2.38, "-2": 5.25}, "formation_energy_with_fermi_level_in_mid_gap_eV": -0.16, "growth_for_these_energies": {"favours_the_defect": "most", "chemical_potentials_from_elements_at_0_K_eV": {"V": -3.78, "Ti": -5.82}, "in_equilibrium_with": ["solid TiVO₄ from Alexandria"]}, "unpaired_electrons": {"+3": 0, "+1": 0, "0": 1, "-1": 2, "-2": 3}, "capture_of_a_carrier": {"charge_before": 0, "captures": "hole", "zero_phonon_line_eV": 1.92, "relaxation_energy_eV": 0.88, "mean_phonon_energy_meV": 72, "huang_rhys_factor": 12.1, "classical_barrier_to_nonradiative_capture_eV": 0.31, "emission_peak_if_radiative_eV": 1.04, "emission_width_at_300_K_eV": 0.63}}, "bader_charges": {"method": "Bader's partition of r²SCAN's density in our DFT code, on VASP's structures and spins, in units of e. They are usually much smaller than formal charges.", "by_the_cell's_charge": {"+3": {"guest": 2.35, "atom_that_it_replaces": 2.38, "nearest_neighbours": [{"element": "O", "count": 5, "mean_charge": -0.89, "in_the_perfect_crystal": -1.19}]}, "+1": {"guest": 2.38, "atom_that_it_replaces": 2.38, "nearest_neighbours": [{"element": "O", "count": 6, "mean_charge": -1.11, "in_the_perfect_crystal": -1.19}]}, "0": {"guest": 2.22, "atom_that_it_replaces": 2.38, "nearest_neighbours": [{"element": "O", "count": 6, "mean_charge": -1.16, "in_the_perfect_crystal": -1.19}]}, "−1": {"guest": 2.01, "atom_that_it_replaces": 2.38, "nearest_neighbours": [{"element": "O", "count": 6, "mean_charge": -1.19, "in_the_perfect_crystal": -1.19}]}, "−2": {"guest": 1.87, "atom_that_it_replaces": 2.38, "nearest_neighbours": [{"element": "O", "count": 6, "mean_charge": -1.2, "in_the_perfect_crystal": -1.19}]}}}, "second_code": {"method": "Our DFT code repeated the stable states in r²SCAN as single points on VASP's structures and spins, with its own PAW files and its own energies of the elements. It then searched each for a lower electronic state, with the spin free and the atoms held. The structures, the band edges, any change in a larger supercell and any hydrogen-like estimate are taken from the first calculation, so those aren't checked.", "levels_above_valence_band": {"(+3/+1)": {"VASP_eV": 0.21, "dft_eV": 0.32, "difference_as_percent_of_the_gap": 3.1}, "(+1/0)": {"VASP_eV": 1.92, "dft_eV": 1.98, "difference_as_percent_of_the_gap": 2.0}, "(0/−1)": {"VASP_eV": 2.32, "dft_eV": 2.37, "difference_as_percent_of_the_gap": 1.3}, "(−1/−2)": {"VASP_eV": 2.87, "dft_eV": 2.87, "difference_as_percent_of_the_gap": 0.1}}, "formation_energy_from_the_elements_in_mid_gap": {"VASP_eV": 2.0, "dft_eV": 1.88, "difference_as_percent": -6.3}, "search_by_charge": {"+3": "It found no state more than 0.05 eV lower.", "+1": "It found no state more than 0.05 eV lower.", "0": "It found no state more than 0.05 eV lower.", "−1": "It found no state more than 0.05 eV lower.", "−2": "It found no state more than 0.05 eV lower."}}, "g0w0": {"method": "Our DFT code ran G₀W₀ from r²SCAN, without spin–orbit coupling, on the host's own cell, with a k-mesh of 5×3×3, and on the defect's closed shells, with the supercell's 78 sites and one k-point. A closed shell's quasiparticle gives the level with the atoms held, and our own code corrects that for the cell's size, taking its charge as a point. VASP's energy of the relaxation that follows is added where an electron leaves, and subtracted where one arrives. A level that takes several electrons at once is the mean of its steps. These levels weren't converged in the cell's size or checked against measurements, and a d or f level can depend strongly on the functional from which G₀W₀ starts.", "host's_gap_eV": 3.14, "levels": {"(+1/0)": {"r²SCAN's_level_as_percent_of_HSE06's_gap": 57, "G₀W₀'s_level_above_its_valence_band_eV": 1.68, "as_percent_of_its_gap": 53, "steps": [{"from_charge": 1, "to_charge": 0, "G₀W₀'s_level_with_the_atoms_held_eV": 2.6, "r²SCAN's_relaxation_energy_eV": 0.89, "change_in_a_larger_supercell_eV": -0.03}]}}}}, "HSE06": {"method": {"name": "HSE06 supercell at one k-point, with the atoms relaxed from where r²SCAN left them after a search in PBEsol, and from the structures that were supplied afterwards, and corrected for its size, with r²SCAN's changes of energy in a larger supercell of 192 atoms", "program": "Our DFT code, after the semilocal runs in VASP 6.6.1, with our own scripts for the search, the relaxations and the size correction", "known_error": "As it's run here, against 45 measured levels of 3d metals on a site (19 in Si or Ge), this method was 0.18 eV off on average, or 16% of the gap (101% at worst), where guessing mid-gap is 24% off. Any that it didn't find in the gap (7) count as at its edge. That missed our pass mark, since it often mistook the change from one guest to another. As it's run here, 30 levels of 3d metals were 0.18 eV from measured ones on average, or 21% of their mean depth. Any that it didn't find in the gap (5) count as at its edge. The tests of the method as it's run here weren't blind: the calculation, and our rules for which values count, were refined after results on those cases had been seen, though nothing was fitted to them."}, "values": {"host_band_gap_eV": 3.42, "stable_charges": [3, 1, 0, -1, -3], "further_charges_may_be_stable": true, "transition_levels": [{"charges": "+3/+1", "above_valence_band_eV": 0.56, "below_conduction_band_eV": 2.86}, {"charges": "+1/0", "above_valence_band_eV": 1.66, "below_conduction_band_eV": 1.76}, {"charges": "0/-1", "above_valence_band_eV": 2.21, "below_conduction_band_eV": 1.2}, {"charges": "-1/-3", "above_valence_band_eV": 2.87, "below_conduction_band_eV": 0.55}], "capture_of_a_carrier": {"charge_before": 1, "captures": "electron", "zero_phonon_line_eV": 1.76, "relaxation_energy_eV": 1.37, "mean_phonon_energy_meV": 79, "huang_rhys_factor": 17.4, "classical_barrier_to_nonradiative_capture_eV": 0.03, "emission_peak_if_radiative_eV": null, "emission_width_at_300_K_eV": null}}}, "DD-RSH-CAM": {"method": {"name": "DD-RSH-CAM supercell at one k-point, with the atoms relaxed from where r²SCAN left them after a search in PBEsol, and from the structures that were supplied afterwards, and corrected for its size, with r²SCAN's changes of energy in a larger supercell of 192 atoms", "program": "Our DFT code, after the semilocal runs in VASP 6.6.1, with our own scripts for the search, the relaxations and the size correction", "known_error": "As it's run here, against 42 measured levels of 3d metals on a site (19 in Si or Ge), this method was 0.23 eV off on average, or 19% of the gap (89% at worst), where guessing mid-gap is 24% off. Any that it didn't find in the gap (7) count as at its edge. That missed our pass mark, since it often mistook the change from one guest to another. It gave no value for 3 more. As it's run here, 27 levels of 3d metals were 0.44 eV from measured ones on average, or 51% of their mean depth. We count that as a miss. Any that it didn't find in the gap (7) count as at its edge. It gave no value for 3 more, which may be the harder ones. The tests of the method as it's run here weren't blind: the calculation, and our rules for which values count, were refined after results on those cases had been seen, though nothing was fitted to them."}, "values": {"host_band_gap_eV": 4.12, "stable_charges": [3, 1, 0, -1, -3], "further_charges_may_be_stable": true, "transition_levels": [{"charges": "+3/+1", "above_valence_band_eV": 0.93, "below_conduction_band_eV": 3.18}, {"charges": "+1/0", "above_valence_band_eV": 1.46, "below_conduction_band_eV": 2.66}, {"charges": "0/-1", "above_valence_band_eV": 2.09, "below_conduction_band_eV": 2.03}, {"charges": "-1/-3", "above_valence_band_eV": 3.01, "below_conduction_band_eV": 1.11}], "capture_of_a_carrier": {"charge_before": -1, "captures": "hole", "zero_phonon_line_eV": 2.09, "relaxation_energy_eV": 1.01, "mean_phonon_energy_meV": 83, "huang_rhys_factor": 12.2, "classical_barrier_to_nonradiative_capture_eV": 0.29, "emission_peak_if_radiative_eV": 1.08, "emission_width_at_300_K_eV": 0.71}}}}, "agreement": "The functionals r²SCAN, HSE06 and DD-RSH-CAM agree that this defect can turn positive (a donor level) or negative (an acceptor level), but not on its charges: in r²SCAN it is stable at a charge of +3, +1, 0, −1 and −2; in HSE06 and DD-RSH-CAM at +3, +1, 0, −1 and −3. A level counts here however deep it is, and needn't dope the crystal. Further charges may be stable in each. Of the levels that can be compared, (+1/0) differs most: r²SCAN, HSE06 and DD-RSH-CAM put it 57%, 49% and 35% of the way up their gaps, and differ by 22% of the gap. These results aren't independent: they share the structures that were supplied, the hybrids otherwise start from r²SCAN's structures and spins, or from each other's, and try no other charge, and r²SCAN takes HSE06's band edges. At a charge of −3 their spins differ, with a net moment of 0 μB in r²SCAN, 4 μB in HSE06 and 4 μB in DD-RSH-CAM.", "formation_energy_from_the_elements_in_mid_gap": {"about": "The guest comes from its element at 0 K, and any atom that it replaces returns to its own, so no compound limits their chemical potentials. The Fermi level is in the middle of HSE06's gap, and each method has its own lowest charge there. The elements have r²SCAN's structures and magnetic orders in each method, but for weak moments and moves worth under 0.05 eV, and any change that r²SCAN found in a larger supercell is added in each. Unless it's noted otherwise, the r²SCAN and rev-vdW-DF2 values are VASP's, shifted by our DFT code's difference from it on single points in r²SCAN. The HSE06 value comes from the same code and supercells as its levels, with no dispersion forces. The rev-vdW-DF2 value comes from single points in VASP on r²SCAN's structures and spins, at each charge within 0.5 eV of the lowest in r²SCAN. HSE06's and rev-vdW-DF2's formation energies haven't been checked against measurements. The charge in mid-gap is +1 in r²SCAN, 0 in HSE06, +1 in rev-vdW-DF2. HSE06's value rests on elemental Ti and V, and a hybrid is poorly suited to a metal with partly filled d bands.", "r²SCAN": {"program": "VASP, shifted towards our DFT code", "charge": 1, "energy_eV": 1.88}, "HSE06": {"program": "our DFT code", "charge": 0, "energy_eV": 1.82, "by_charge_with_fermi_level_at_valence_band_top_eV": {"+3": -0.96, "+1": 0.16, "0": 1.82, "−1": 4.04, "−3": 9.78}}, "rev-vdW-DF2": {"program": "VASP, shifted towards our DFT code", "charge": 1, "energy_eV": 1.75}, "agreement": {"on_the_sign": "they agree", "spread_eV": 0.13, "spread_as_percent_of_the_mean_size": 7}}, "explaining_quantities": {"about": "These are for the first supercell, and the charges that came out stable, except those whose energy is only an estimate. Each functional relaxes from the last one's structure, and stops once it's predicted to gain under 8 meV more (16 in r²SCAN, after its first step), so distances may be a few hundredths of an Å off its own minimum, or still the last one's. One k-point can split bonds that should be equal, by as much as 6% for a soft centre in a narrow gap, and so a splitting of that size doesn't show a real distortion. A guest's move off its site may be false too. Orbitals are Kohn–Sham ones at the supercell's one k-point, which misses the band edges, and count from that functional's own valence-band top with no correction for the cell's charge, so they aren't transition levels. The nearest atoms needn't all be bonded.", "host_band_edges_on_r²SCAN's_structure_with_the_mean_potentials_aligned": {"r²SCAN": {"valence_band_top_eV": 0.0, "conduction_band_bottom_eV": 2.19}, "HSE06": {"valence_band_top_eV": -0.63, "conduction_band_bottom_eV": 2.75}}, "r²SCAN": {"moments_and_shares": "within VASP's atomic spheres", "nearest_atoms_of_the_replaced_atom_Å": {"O": [1.95, 1.95, 1.95, 1.95, 1.98, 1.98]}, "by_charge": {"+3": {"nearest_atoms_Å": {"O": [1.72, 1.75, 1.77, 1.91, 2.05, 2.1]}, "guest_off_its_site_Å": 0.3, "largest_move_of_a_host_atom_Å": 0.94, "the_cell's_moment_μB": 0, "highest_filled_orbital": {"eV": -0.13, "percent_on_the_guest": 0}, "lowest_empty_orbital": {"eV": 1.97, "percent_on_the_guest": 71}}, "+1": {"no_atom_moved_in_this_functional": true, "nearest_atoms_Å": {"O": [1.77, 1.77, 1.78, 1.99, 1.99, 2.11]}, "guest_off_its_site_Å": 0.2, "largest_move_of_a_host_atom_Å": 0.12, "the_cell's_moment_μB": 0, "highest_filled_orbital": {"eV": -0.14, "percent_on_the_guest": 0}, "lowest_empty_orbital": {"eV": 1.85, "percent_on_the_guest": 72}}, "0": {"nearest_atoms_Å": {"O": [1.78, 1.96, 1.96, 1.96, 1.96, 2.07]}, "guest_off_its_site_Å": 0.13, "largest_move_of_a_host_atom_Å": 0.08, "the_cell's_moment_μB": 1, "moment_on_the_guest_μB": 0.95, "highest_filled_orbital": {"eV": 0.97, "percent_on_the_guest": 77}, "lowest_empty_orbital": {"eV": 1.94, "percent_on_the_guest": 67}}, "-1": {"nearest_atoms_Å": {"O": [1.98, 1.98, 1.98, 1.98, 2.01, 2.01]}, "guest_off_its_site_Å": 0.0, "largest_move_of_a_host_atom_Å": 0.06, "the_cell's_moment_μB": 2, "moment_on_the_guest_μB": 1.67, "highest_filled_orbital": {"eV": 1.54, "percent_on_the_guest": 75}, "lowest_empty_orbital": {"eV": 2.3, "percent_on_the_guest": 46}}, "-2": {"nearest_atoms_Å": {"O": [2.0, 2.0, 2.0, 2.0, 2.01, 2.01]}, "guest_off_its_site_Å": 0.0, "largest_move_of_a_host_atom_Å": 0.08, "the_cell's_moment_μB": 3, "moment_on_the_guest_μB": 1.99, "highest_filled_orbital": {"eV": 2.14, "percent_on_the_guest": 59}, "lowest_empty_orbital": {"eV": 2.38, "percent_on_the_guest": 2}}}}, "HSE06": {"moments_and_shares": "Hirshfeld's and Voronoi's, in our DFT code", "nearest_atoms_of_the_replaced_atom_Å": {"O": [1.94, 1.94, 1.94, 1.94, 1.99, 1.99]}, "by_charge": {"+3": {"nearest_atoms_Å": {"O": [1.68, 1.7, 1.76, 1.87, 2.02, 2.23]}, "guest_off_its_site_Å": 0.35, "largest_move_of_a_host_atom_Å": 0.97, "the_cell's_moment_μB": 0, "highest_filled_orbital": {"eV": -0.16, "percent_on_the_guest": 0}, "lowest_empty_orbital": {"eV": 3.49, "percent_on_the_guest": 50}}, "+1": {"nearest_atoms_Å": {"O": [1.71, 1.71, 1.72, 2.06, 2.06, 2.23]}, "guest_off_its_site_Å": 0.28, "largest_move_of_a_host_atom_Å": 0.17, "the_cell's_moment_μB": 0, "highest_filled_orbital": {"eV": -0.16, "percent_on_the_guest": 0}, "lowest_empty_orbital": {"eV": 3.37, "percent_on_the_guest": 50}}, "0": {"nearest_atoms_Å": {"O": [1.72, 1.96, 1.96, 1.96, 1.96, 2.16]}, "guest_off_its_site_Å": 0.18, "largest_move_of_a_host_atom_Å": 0.12, "the_cell's_moment_μB": 1, "moment_on_the_guest_μB": 0.94, "highest_filled_orbital": {"eV": 0.16, "percent_on_the_guest": 63}, "lowest_empty_orbital": {"eV": 3.43, "percent_on_the_guest": 41}}, "-1": {"nearest_atoms_Å": {"O": [2.0, 2.0, 2.01, 2.01, 2.02, 2.02]}, "guest_off_its_site_Å": 0.0, "largest_move_of_a_host_atom_Å": 0.08, "the_cell's_moment_μB": 2, "moment_on_the_guest_μB": 1.75, "highest_filled_orbital": {"eV": 0.98, "percent_on_the_guest": 68}, "lowest_empty_orbital": {"eV": 3.58, "percent_on_the_guest": 0}}, "-3": {"nearest_atoms_Å": {"O": [1.99, 2.0, 2.0, 2.0, 2.01, 2.01]}, "guest_off_its_site_Å": 0.0, "largest_move_of_a_host_atom_Å": 0.1, "the_cell's_moment_μB": 4, "moment_on_the_guest_μB": 1.74, "highest_filled_orbital": {"eV": 2.05, "percent_on_the_guest": 0}, "lowest_empty_orbital": {"eV": 3.44, "percent_on_the_guest": 2}}}}, "DD-RSH-CAM": {"moments_and_shares": "Hirshfeld's and Voronoi's, in our DFT code", "nearest_atoms_of_the_replaced_atom_Å": {"O": [1.94, 1.94, 1.94, 1.94, 1.99, 1.99]}, "by_charge": {"+3": {"nearest_atoms_Å": {"O": [1.68, 1.69, 1.75, 1.86, 2.01, 2.24]}, "guest_off_its_site_Å": 0.35, "largest_move_of_a_host_atom_Å": 0.99, "the_cell's_moment_μB": 0, "highest_filled_orbital": {"eV": -0.16, "percent_on_the_guest": 0}, "lowest_empty_orbital": {"eV": 4.13, "percent_on_the_guest": 51}}, "+1": {"nearest_atoms_Å": {"O": [1.7, 1.7, 1.71, 2.03, 2.04, 2.25]}, "guest_off_its_site_Å": 0.27, "largest_move_of_a_host_atom_Å": 0.17, "the_cell's_moment_μB": 0, "highest_filled_orbital": {"eV": -0.16, "percent_on_the_guest": 0}, "lowest_empty_orbital": {"eV": 3.99, "percent_on_the_guest": 50}}, "0": {"nearest_atoms_Å": {"O": [1.76, 1.94, 1.94, 1.95, 1.95, 2.1]}, "guest_off_its_site_Å": 0.14, "largest_move_of_a_host_atom_Å": 0.09, "the_cell's_moment_μB": 1, "moment_on_the_guest_μB": 0.96, "highest_filled_orbital": {"eV": -0.14, "percent_on_the_guest": 0}, "lowest_empty_orbital": {"eV": 4.07, "percent_on_the_guest": 47}}, "-1": {"nearest_atoms_Å": {"O": [2.01, 2.01, 2.01, 2.01, 2.01, 2.01]}, "guest_off_its_site_Å": 0.0, "largest_move_of_a_host_atom_Å": 0.07, "the_cell's_moment_μB": 2, "moment_on_the_guest_μB": 1.79, "highest_filled_orbital": {"eV": 0.29, "percent_on_the_guest": 57}, "lowest_empty_orbital": {"eV": 4.27, "percent_on_the_guest": 0}}, "-3": {"nearest_atoms_Å": {"O": [2.0, 2.01, 2.01, 2.01, 2.01, 2.01]}, "guest_off_its_site_Å": 0.0, "largest_move_of_a_host_atom_Å": 0.11, "the_cell's_moment_μB": 4, "moment_on_the_guest_μB": 1.79, "highest_filled_orbital": {"eV": 1.58, "percent_on_the_guest": 0}, "lowest_empty_orbital": {"eV": 4.08, "percent_on_the_guest": 1}}}}}, "structure": {"host": {"relaxed_in": "r²SCAN", "relaxed_by": "our DFT code", "cell": {"a": 4.596, "c": 2.953}, "sites": [["Ti", "2a", 0, 0, 0], ["O", "4f", 0.3046, 0.3046, 0]], "starting_structure": "a measured one from the Crystallography Open Database"}, "defect_in_r²SCAN": {"supercell_vectors_Å": [[9.193, 0.0, -2.953], [0.0, 4.596, -8.859], [4.596, 9.193, 0.0]], "the_16_nearest_atoms_from_the_guest_by_charge_Å": {"+3": [["O", 0.69, -1.07, -1.15], ["O", -1.0, 0.79, -1.2], ["O", 1.2, 1.28, 0.25], ["O", -1.56, -0.77, 0.78], ["O", -1.25, 0.43, 1.56], ["O", 0.8, -0.98, 1.67], ["Ti", -0.22, -0.14, -2.86], ["Ti", -0.03, -0.25, 3.21], ["O", 1.24, 1.25, -2.71], ["Ti", 2.21, 2.22, -1.34], ["O", 3.04, -1.53, 0.21], ["O", -1.53, 3.04, 0.26], ["O", -1.59, -1.52, -2.71], ["Ti", 2.19, 2.22, 1.68], ["O", 1.26, -3.33, 0.22], ["Ti", 2.14, -2.35, 1.67]], "+1": [["O", -0.69, 0.89, 1.37], ["O", -0.68, 0.89, -1.38], ["O", -1.17, -1.35, 0.0], ["O", 1.09, -0.87, 1.42], ["O", 1.08, -0.88, -1.42], ["O", 1.59, 1.4, 0.0], ["Ti", 0.26, -0.04, -2.95], ["Ti", 0.26, -0.04, 2.96], ["O", -3.02, 1.42, 0.0], ["O", -1.21, 3.21, 0.0], ["O", -1.2, -1.39, 2.94], ["O", -1.2, -1.38, -2.94], ["Ti", -2.16, -2.33, 1.53], ["Ti", -2.17, -2.32, -1.53], ["Ti", -2.2, 2.38, -1.46], ["Ti", -2.19, 2.39, 1.47]], "0": [["O", -1.26, -1.26, 0.0], ["O", 1.0, -0.81, -1.48], ["O", 1.0, -0.8, 1.48], ["O", -0.8, 1.0, -1.48], ["O", -0.81, 1.0, 1.48], ["O", 1.46, 1.46, 0.0], ["Ti", 0.08, 0.09, 2.92], ["Ti", 0.1, 0.09, -2.92], ["O", -3.11, 1.49, 0.0], ["O", 1.49, -3.11, 0.0], ["O", -1.3, -1.31, 2.95], ["O", -1.3, -1.31, -2.95], ["Ti", -2.25, -2.25, -1.53], ["Ti", -2.25, -2.26, 1.52], ["O", -1.31, 3.29, 0.0], ["O", 3.29, -1.32, 0.0]], "-1": [["O", 1.4, 1.4, 0.0], ["O", -0.92, 0.91, 1.5], ["O", 0.92, -0.92, -1.5], ["O", -1.4, -1.4, 0.0], ["O", 0.93, -0.93, 1.52], ["O", -0.93, 0.93, -1.52], ["Ti", 0.0, 0.0, -2.9], ["Ti", 0.01, -0.01, 2.9], ["O", -1.41, 3.2, 0.0], ["O", -3.2, 1.4, 0.0], ["O", 3.2, -1.41, 0.0], ["O", 1.4, -3.21, 0.0], ["Ti", -2.29, 2.28, 1.48], ["Ti", -2.28, 2.28, -1.48], ["Ti", 2.28, -2.28, 1.48], ["O", 1.4, 1.39, -2.95]], "-2": [["O", 1.41, 1.42, 0.0], ["O", -0.93, 0.93, -1.51], ["O", 0.93, -0.93, 1.51], ["O", -1.41, -1.42, 0.0], ["O", 0.93, -0.93, -1.51], ["O", -0.93, 0.93, 1.51], ["Ti", 0.01, 0.0, -2.87], ["Ti", 0.0, 0.0, 2.87], ["O", -1.41, 3.2, 0.0], ["O", -3.21, 1.4, 0.0], ["O", 1.41, -3.21, 0.0], ["O", 3.21, -1.4, 0.0], ["Ti", -2.28, 2.28, 1.47], ["Ti", 2.28, -2.28, -1.47], ["Ti", 2.28, 2.29, 1.47], ["Ti", -2.28, -2.29, -1.47]]}}}, "notes": {"on all the methods": ["Charges from +3 to −3 were calculated, in a supercell of 78 atoms whose images lie 9.7 Å apart. There, at one mean-value k-point, away from Γ, VASP relaxed 45 defect structures with PBEsol, and then, with r²SCAN, the best at each charge that the defect held. A relaxation stops, often at its first step in the second functional, once it is predicted to gain under 4 meV more in the first or 8 meV in the second (16 after its first step), and that gain is counted. One that runs out of steps may have up to 50 meV left. The size correction (after Kumagai and Oba) uses a static permittivity of over 200. Of the structures in PBEsol, 16 began from random distortions, at charges of +1, 0, −1 and −2. Where PBEsol left other forms near the best there, the lowest few were relaxed in r²SCAN too. That stage found no clearly lower state that is counted. After all that, two more structures were supplied, since other runs of ours suggested a lower state or a further stable charge. At +3 there was one from a separate search of ours for the same defect, in r²SCAN and HSE06, whose moves of the atoms were copied from a wider supercell. At +2 there was one that we had relaxed from the structure that was supplied at the next charge. Each was relaxed in r²SCAN in the first supercell and, if it was sound there, in the larger one, which decides. At +3 and +2 it gave the only state that the defect holds by itself in r²SCAN. This study's search in PBEsol hadn't reached +3 and +2.", "This V has no valence electron left to give once the defect's charge is +1, so at +3 the further holes are on the host's atoms.", "Only the nearest neighbours are listed, so longer bonds may be left out.", "Every value leaves out spin–orbit coupling, which in r²SCAN hardly changes the host's gap.", "The host was relaxed with its symmetry kept. On a coarser k-mesh that both codes took, VASP's gap with the supercell's PAW files differs from our DFT code's in HSE06 by −0.077 eV (−2.3%), and in DD-RSH-CAM by −0.083 eV (−2.1%). The conduction-band bottom is set by our DFT code's gap, so depths below it from VASP's cells would change by as much against VASP's own.", "DD-RSH-CAM's share of exact exchange comes from the electronic permittivity in r²SCAN, and wasn't made self-consistent. Fitted to the screening in the random-phase approximation on r²SCAN's bands, its inverse range is 1.44 Å⁻¹.", "The search can still miss a lower structure. In 91 settled defects of a random sample, twelve further random starting structures at each charge that they held lowered the least energy at some Fermi level by over 0.1 eV in 11, in r²SCAN's first supercell. The median of those falls was 0.4 eV (17% of the gap), and the largest 1.9 eV. Counting unstable charges too, 27 of 424 states fell by over 0.1 eV. This record's values include no such further random structures.", "To scale any error here, 0.1 eV is 3% of this crystal's gap in HSE06. The tests and other runs of ours that the methods' notes cite mostly used earlier builds of the programs."], "on r²SCAN": ["Aligned by the mean electrostatic potential, HSE06's valence-band top lies 0.63 eV below r²SCAN's, and its conduction-band bottom 0.56 eV above r²SCAN's, whose gap is 2.19 eV with the supercell's settings. Unless it is said below, a deep level stays put while those edges move, so its depth changes by that edge's shift.", "With r²SCAN, VASP also relaxed the states that are stable or nearly so in a larger supercell, of 192 atoms whose images lie 13.0 Å apart, and corrected them likewise. That changed their energies by +0.35 eV at +3, +0.18 eV at +2, +0.01 eV at +1, −0.02 eV at 0, +0.04 eV at −1 and +0.06 eV at −2. The results include those changes, while the structures and the relaxation that follows a capture are the first cell's. Any other charge takes the change of the nearest one that was repeated. Counting from the valence-band top, the first cell alone gave (+3/+1) at 0.39 eV; (+1/0) at 1.94 eV; (0/−1) at 2.27 eV; (−1/−2) at 2.84 eV. A still larger cell might move (+3/+1) by up to as much again, either way.", "The level (+3/+1) takes more than one electron at once (negative U), and there the charge +2 lies 1.72 eV higher.", "At a charge of +1, it has 6 O at 1.77 to 2.11 Å, where Ti had 6 O at 1.95 to 1.98 Å. At a charge of 0, with one unpaired electron and 86% of the atoms' spin on one V, it has 6 O at 1.78 to 2.07 Å, where Ti had 6 O at 1.95 to 1.98 Å. At a charge of −1, with two unpaired electrons and 82% of the atoms' spin on one V, it has 6 O at 1.98 to 2.01 Å, where Ti had 6 O at 1.95 to 1.98 Å. At a charge of +3, it has 6 O at 1.72 to 2.10 Å, where Ti had 6 O at 1.95 to 1.98 Å, and lies 0.3 Å off the site, and one O atom has moved 0.9 Å off its site, and two O have formed a bond of 1.47 Å. At a charge of −2, with three unpaired electrons and 61% of the atoms' spin on one V, it has 6 O at 2.00 Å, where Ti had 6 O at 1.95 to 1.98 Å.", "At a charge of 0 the defect can capture a hole from the valence-band top, which frees 1.92 eV. The atoms then move, by 2.2 amu^½ Å in mass-weighted distance, and give 0.88 eV to phonons, so the emission peaks at 1.04 eV. Of that relaxation, 0.29 eV is the correction for the cell's size, mostly for the ions' polarisation beyond it. The motion and its forces are only those within the cell. By the forces that set off that motion, the phonons' mean energy is 72 meV, and so the Huang–Rhys factor is 12. That makes the band 0.59 eV wide at half its height in the cold, and 0.63 eV at 300 K. The two states' parabolas cross 0.31 eV up, which is the classical barrier to capture without light. Any error in HSE06's gap passes into these energies. Stiff modes rule the phonons' mean energy, so the Huang–Rhys factor is a lower bound. This isn't the light of a transition within V's own d or f shells, which wasn't calculated. In our tests of an earlier version of this method in GaN, emission peaks were 0.15 to 0.9 eV too low, or 4 to 26% of its gap.", "Where V has a partly filled d or f shell, its levels are less sure, since r²SCAN misplaces such a shell. That near the valence-band top, and at so high a charge, (+3/+1) may not lie in the gap at all, given the error of the correction for the cell's size. The study stops at a charge of +3, though the defect may have more electrons to lose. So a level may be missing, and the formation energy too high where the Fermi level is low.", "With the Fermi level at the valence-band top, the formation energy is −0.35 eV at a charge of +2. By these runs that charge is never stable.", "No formation energy is given at a charge of −3, where the spin that lay lowest in PBEsol had some of its charge in a band, so that the one that was kept may be an excited state.", "O₂ is taken as no richer than at 1000 K and 1 bar, and all else is at 0 K. With the Fermi level less than 1.85 eV above the valence-band top, or less than 0.99 eV below the conduction-band bottom, its energy is below zero, so it would form until it had pushed the Fermi level back.", "The level (+3/+1) lies inside r²SCAN's own valence band, and would leave the gap if it moved with that edge to HSE06's. The level (−1/−2) lies inside r²SCAN's own conduction band, and would leave the gap if it moved with that edge to HSE06's. In such a compound of Ti, HSE06's gap may be too wide as well as too narrow, and the levels' depths err with it. The edges' error also passes into the formation energies of charged states, and of those with a shallow or localised carrier.", "At a charge of +3, some of the holes are in a bond between the host's own O atoms. In r²SCAN the lowest such bond that we found in the perfect crystal, calculated likewise, has its own level (+2/0) 0.12 eV above the valence-band top. To move two of the defect's holes into one far away would cost 0.18 eV at +3.", "The chemical potentials rest on energies at 0 K in r²SCAN, by our DFT code, of the elements, the host and any competing phases, each relaxed within its symmetry and searched for lower magnetic states in small cells. Those phases were picked from lists of known and predicted crystals by earlier calculations and learned potentials' estimates, so one may have been missed. Unmeasured cells that seem to be only the host with a little of the guest weren't counted.", "The formation energy depends only on the difference between the two chemical potentials, and other pairs may give the same."], "on HSE06": ["Our DFT code then relaxed the perfect cell and eight of the defect's structures in HSE06, on the same lattice. The perfect cell's atoms moved by up to 0.02 Å, which gained 0.06 eV, and the defect's structures were given the same moves beforehand. The valence-band top and the gap of 3.42 eV are HSE06's by our DFT code for the crystal's own cell, whose atoms were relaxed likewise, but on a k-mesh and with its symmetry kept. That widened the gap by 0.04 eV.", "The study in r²SCAN doesn't give −3 as a stable charge. In the hybrid, our test of the orbitals doesn't show the last carriers there to be the band's own. They may still lie largely on the host's atoms, so that charge is less sure.", "At each structure's end our DFT code searched for a lower electronic state, with the net spin free. The atoms were held in that search, so it can miss a state that is lower only once they have moved. For the states that count it found none more than 0.03 eV lower.", "Last, this hybrid relaxed the defect straight from each supplied structure. At +3 and +2 that gave the state that counts, whose gain on relaxing is from there.", "With r²SCAN, VASP also relaxed the states that are stable or nearly so in a larger supercell, of 192 atoms whose images lie 13.0 Å apart, and corrected them likewise. That changed their energies by +0.35 eV at +3, +0.18 eV at +2, +0.01 eV at +1, −0.02 eV at 0, +0.04 eV at −1 and +0.06 eV at −2. HSE06 wasn't run in that cell, and its energies at those charges are given the same changes. A still larger cell might move a level by up to as much again, either way. Any other charge takes the change of the nearest one that was repeated.", "As the Fermi level rises through the gap, the defect's charge goes from +3 to +1, then 0, then −1, then −3. (+3/+1) lies 0.56 eV above the valence-band top and 2.86 eV below the conduction-band bottom. It takes more than one electron at once (negative U), and there the charge +2 lies 1.16 eV higher. (+1/0) lies 1.66 eV above the valence-band top and 1.76 eV below the conduction-band bottom. (0/−1) lies 2.21 eV above the valence-band top and 1.20 eV below the conduction-band bottom. (−1/−3) lies 2.87 eV above the valence-band top and 0.55 eV below the conduction-band bottom. It takes more than one electron at once (negative U), and there the charge −2 lies 0.43 eV higher.", "Counting from the valence-band top, the study from r²SCAN's energies, in HSE06's gap of 3.38 eV on r²SCAN's structure, has (+3/+1) at 0.22 eV; (+1/0) at 1.92 eV; (0/−1) at 2.32 eV; (−1/−2) at 2.87 eV.", "At a charge of +1, it has 5 O at 1.71 to 2.06 Å, where Ti had 6 O at 1.94 to 1.99 Å (of which 1 O is now 2.23 Å away), and lies 0.3 Å off the site. At a charge of 0, with one unpaired electron and 85% of the atoms' spin on one V, it has 6 O at 1.72 to 2.16 Å, where Ti had 6 O at 1.94 to 1.99 Å. At a charge of +3, it has 5 O at 1.68 to 2.02 Å, where Ti had 6 O at 1.94 to 1.99 Å (of which 1 O is now 2.23 Å away), and lies 0.3 Å off the site, and one O atom has moved 1.0 Å off its site, and two O have formed a bond of 1.43 Å. At a charge of −1, with two unpaired electrons and 87% of the atoms' spin on one V, it has 6 O at 2.01 Å, where Ti had 6 O at 1.94 to 1.99 Å. At a charge of −3, with four unpaired electrons and 81% of the atoms' spin on one V and two Ti, it has 6 O at 2.00 Å, where Ti had 6 O at 1.94 to 1.99 Å.", "The defect's own relaxation in HSE06 gained 0.98 eV at +3, 0.13 eV at +2, 0.13 eV at +1, 0.05 eV at 0, 0.04 eV at −1, 0.18 eV at −2 and 0.56 eV at −3.", "At a charge of +1 the defect can capture an electron from the conduction-band bottom, which frees 1.76 eV. The atoms then move, by 3.1 amu^½ Å in mass-weighted distance, and give 1.37 eV to phonons, so the emission peaks at 0.39 eV. Of that relaxation, 0.29 eV is the correction for the cell's size, mostly for the ions' polarisation beyond it. The motion and its forces are only those within the cell. By the forces that set off that motion, the phonons' mean energy is 79 meV, and so the Huang–Rhys factor is 17. That makes the band 0.77 eV wide at half its height in the cold, and 0.81 eV at 300 K. The two states' parabolas cross 0.03 eV up, which is the classical barrier to capture without light. Any error in HSE06's gap passes into these energies. Stiff modes rule the phonons' mean energy, so the Huang–Rhys factor is a lower bound. This isn't the light of a transition within V's own d or f shells, which wasn't calculated. By these energies so much of what the capture frees goes to phonons that it would hardly give light, so its peak and width are only for information. This hybrid's light, as it's calculated here, wasn't checked against measurement.", "Where V has a partly filled d or f shell, its levels are less sure, since its starting structures and spins come mostly from semilocal functionals, and a hybrid too can misplace such a shell. The study stops at a charge of +3, though the defect may have more electrons to lose. So a level may be missing where the Fermi level is low.", "In such a compound of Ti, HSE06's gap may be too wide as well as too narrow, and the levels' depths err with it.", "At a charge of +3, some of the holes are in a bond between the host's own O atoms. In HSE06 the lowest such bond that we found in the perfect crystal, calculated likewise, has its own level (+2/0) 0.47 eV above the valence-band top. To move two of the defect's holes into one far away would cost 0.18 eV at +3."], "on DD-RSH-CAM": ["Our DFT code then relaxed the perfect cell and eight of the defect's structures in DD-RSH-CAM, on the same lattice. The perfect cell's atoms moved by up to 0.02 Å, which gained 0.12 eV, and the defect's structures were given the same moves beforehand. The valence-band top and the gap of 4.12 eV are DD-RSH-CAM's by our DFT code for the crystal's own cell, whose atoms were relaxed likewise, but on a k-mesh and with its symmetry kept. That widened the gap by 0.07 eV. DD-RSH-CAM's share of exact exchange falls from 100% at short range to 14% at long range, which is the inverse of the crystal's electronic permittivity, and is half way between at 0.3 Å. Where a band edge is made of d levels whose shell isn't full, DD-RSH-CAM's gap can be far too wide: by 1 to 3 eV in the monoxides from MnO to NiO (Liu et al., 2020, J. Phys.: Condens. Matter 32, 015502). In our tests it is 0.7 eV too wide in TiO₂, whose shell is empty, and in LiCoO₂, whose cobalt has no moment, it is 6.5 eV where HSE06 gives 4.2.", "The study in r²SCAN doesn't give −3 as a stable charge. In the hybrid, our test of the orbitals doesn't show the last carriers there to be the band's own. They may still lie largely on the host's atoms, so that charge is less sure.", "At each structure's end our DFT code searched for a lower electronic state, with the net spin free. The atoms were held in that search, so it can miss a state that is lower only once they have moved. For the states that count it found none more than 0.03 eV lower.", "Last, this hybrid relaxed the defect straight from each supplied structure. At +3 and +2 that gave the state that counts, whose gain on relaxing is from there.", "With r²SCAN, VASP also relaxed the states that are stable or nearly so in a larger supercell, of 192 atoms whose images lie 13.0 Å apart, and corrected them likewise. That changed their energies by +0.35 eV at +3, +0.18 eV at +2, +0.01 eV at +1, −0.02 eV at 0, +0.04 eV at −1 and +0.06 eV at −2. DD-RSH-CAM wasn't run in that cell, and its energies at those charges are given the same changes. A still larger cell might move a level by up to as much again, either way. Any other charge takes the change of the nearest one that was repeated.", "As the Fermi level rises through the gap, the defect's charge goes from +3 to +1, then 0, then −1, then −3. (+3/+1) lies 0.93 eV above the valence-band top and 3.18 eV below the conduction-band bottom. It takes more than one electron at once (negative U), and there the charge +2 lies 0.60 eV higher. (+1/0) lies 1.46 eV above the valence-band top and 2.66 eV below the conduction-band bottom. (0/−1) lies 2.09 eV above the valence-band top and 2.03 eV below the conduction-band bottom. (−1/−3) lies 3.01 eV above the valence-band top and 1.11 eV below the conduction-band bottom. It takes more than one electron at once (negative U), and there the charge −2 lies 0.77 eV higher.", "Counting from the valence-band top, the study from r²SCAN's energies, in HSE06's gap of 3.4 eV, has (+3/+1) at 0.22 eV; (+1/0) at 1.92 eV; (0/−1) at 2.32 eV; (−1/−2) at 2.87 eV. That puts (+3/+1) 3.16 eV, (+1/0) 1.46 eV, (0/−1) 1.06 eV and (−1/−2) 0.51 eV below HSE06's conduction-band bottom.", "At a charge of +1, it has 5 O at 1.70 to 2.04 Å, where Ti had 6 O at 1.94 to 2.00 Å (of which 1 O is now 2.25 Å away), and lies 0.3 Å off the site. At a charge of 0, with one unpaired electron and 87% of the atoms' spin on one V, it has 6 O at 1.76 to 2.10 Å, where Ti had 6 O at 1.94 to 2.00 Å. At a charge of +3, it has 5 O at 1.68 to 2.01 Å, where Ti had 6 O at 1.94 to 2.00 Å (of which 1 O is now 2.24 Å away), and lies 0.4 Å off the site, and one O atom has moved 1.0 Å off its site, and two O have formed a bond of 1.42 Å. At a charge of −1, with two unpaired electrons and 90% of the atoms' spin on one V, it has 6 O at 2.01 Å, where Ti had 6 O at 1.94 to 2.00 Å. At a charge of −3, with four unpaired electrons and 86% of the atoms' spin on one V and two Ti, it has 6 O at 2.01 Å, where Ti had 6 O at 1.94 to 2.00 Å.", "The defect's own relaxation in DD-RSH-CAM gained 1.05 eV at +3, 0.17 eV at +2, 0.14 eV at +1, 0.02 eV at 0, 0.06 eV at −1, 0.40 eV at −2 and 1.22 eV at −3.", "At a charge of −1 the defect can capture a hole from the valence-band top, which frees 2.09 eV. The atoms then move, by 1.8 amu^½ Å in mass-weighted distance, and give 1.01 eV to phonons, so the emission peaks at 1.08 eV. Of that relaxation, 0.30 eV is the correction for the cell's size, mostly for the ions' polarisation beyond it. The motion and its forces are only those within the cell. By the forces that set off that motion, the phonons' mean energy is 83 meV, and so the Huang–Rhys factor is 12. That makes the band 0.68 eV wide at half its height in the cold, and 0.71 eV at 300 K. The two states' parabolas cross 0.29 eV up, which is the classical barrier to capture without light. Any error in DD-RSH-CAM's gap passes into these energies. Stiff modes rule the phonons' mean energy, so the Huang–Rhys factor is a lower bound. This isn't the light of a transition within V's own d or f shells, which wasn't calculated. This hybrid's light, as it's calculated here, wasn't checked against measurement.", "Where V has a partly filled d or f shell, its levels are less sure, since its starting structures and spins come mostly from semilocal functionals, and a hybrid too can misplace such a shell. The study stops at a charge of +3, though the defect may have more electrons to lose. So a level may be missing where the Fermi level is low.", "At a charge of +3, some of the holes are in a bond between the host's own O atoms. In DD-RSH-CAM the lowest such bond that we found in the perfect crystal, calculated likewise, has its own level (+2/0) 0.80 eV above the valence-band top. To move two of the defect's holes into one far away would cost 0.26 eV at +3."]}, "run_times": ["HSE06 single point, with a search for lower states, in our DFT code (78 atoms): 280 s on 8 vCPUs (AMD EPYC).", "HSE06 relaxation, with a search for lower states, in our DFT code (78 atoms): 139 s on 8 vCPUs (AMD EPYC).", "HSE06 band edges of the host in our DFT code (6 atoms): 11 s on 16 vCPUs (AMD EPYC).", "HSE06 relaxation of the host's own cell in our DFT code (6 atoms): 34 s on 8 vCPUs (Intel Xeon).", "HSE06 band edges of the host in our DFT code (6 atoms): 11 s on 8 vCPUs (AMD EPYC).", "HSE06 relaxation, with a search for lower states, in our DFT code, 6 runs (78 atoms): 18 to 119 s each on one H200.", "DD-RSH-CAM single point, with a search for lower states, in our DFT code (78 atoms): 417 s on 8 vCPUs (AMD EPYC).", "DD-RSH-CAM relaxation, with a search for lower states, in our DFT code (78 atoms): 310 s on 8 vCPUs (AMD EPYC).", "DD-RSH-CAM band edges of the host in our DFT code (6 atoms): 13 s on 16 vCPUs (AMD EPYC).", "DD-RSH-CAM relaxation of the host's own cell in our DFT code (6 atoms): 21 s on 8 vCPUs (AMD EPYC).", "DD-RSH-CAM band edges of the host in our DFT code (6 atoms): 43 s on 8 vCPUs (Intel Xeon).", "DD-RSH-CAM relaxation, with a search for lower states, in our DFT code, 6 runs (78 atoms): 35 to 183 s each on one H200.", "HSE06 relaxation, with a search for lower states, in our DFT code, 3 runs (78 atoms): 16 to 30 s each on one H100.", "HSE06 single point, with a search for lower states, in our DFT code (78 atoms): 20 s on one H200.", "DD-RSH-CAM relaxation, with a search for lower states, in our DFT code, 3 runs (78 atoms): 21 to 51 s each on one H100.", "DD-RSH-CAM single point, with a search for lower states, in our DFT code (78 atoms): 32 s on one H200.", "HSE06 single point of a reference in our DFT code, 2 runs (1 to 2 atoms): 21 to 37 s each on 8 vCPUs (AMD EPYC).", "r²SCAN single point, with a search for lower states, in our DFT code, 6 runs (78 atoms): 48 to 170 s each on 8 vCPUs (AMD EPYC, AMD EPYC 9755, Intel Xeon).", "r²SCAN single point of a reference in our DFT code, 2 runs (1 to 2 atoms): 3 to 6 s each on 8 vCPUs (AMD EPYC).", "G₀W₀ of the host in our DFT code (6 atoms): 21 s on 16 vCPUs (Intel Xeon).", "G₀W₀ of a doped supercell in our DFT code (78 atoms): 59 s on 16 vCPUs (AMD EPYC)."]}